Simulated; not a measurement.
{"formula": "Ti2BC", "space_group": "Cmcm", "property": "electric field gradients and quadrupole couplings", "method": {"name": "r²SCAN", "program": "dft", "known_error": "In our tests on 74 crystals, 83 quadrupole couplings of various elements lay typically 10% from the measured ones, and within 25% four times in five, though small ones can be far off."}, "notes": ["The gradients are for atoms at rest. Vzz is the tensor's principal value of largest size. A coupling is the size of eQVzz/h, for the isotope's tabulated quadrupole moment Q (Stone, IAEA, INDC(NDS)-0833, 2021). A site's number counts its element's sites in the structure's order."], "caution": "Some of these results are doubtful; see the notes after them.", "values": {"sites": {"Ti1": {"Vzz_1e21_V_per_m2": -3.75, "asymmetry": 0.34, "isotope": "49Ti", "quadrupole_coupling_size_MHz": 22.4, "highest_NQR_line_MHz": 4.74}, "Ti2": {"Vzz_1e21_V_per_m2": 1.51, "asymmetry": 0.07, "isotope": "49Ti", "quadrupole_coupling_size_MHz": 9.03, "highest_NQR_line_MHz": 1.93}, "B": {"Vzz_1e21_V_per_m2": -0.36, "asymmetry": 0.71, "Vzz_axis": "along a", "isotope": "11B", "quadrupole_coupling_size_MHz": 0.355, "highest_NQR_line_MHz": 0.192}, "C": {"Vzz_1e21_V_per_m2": -1.13, "asymmetry": 0.19}}}, "structure": {"cell": {"a": 3.166, "b": 17.497, "c": 3.04}, "sites": [["Ti", "4c", 0, 0.0701, 0.25], ["Ti", "4c", 0, 0.3084, 0.25], ["B", "4c", 0, 0.4726, 0.25], ["C", "4c", 0, 0.1885, 0.25]], "relaxed_in": "r²SCAN", "starting_structure": "a calculated one from the Alexandria database"}, "ground_state": {"method": "r²SCAN", "program": "dft", "energy_above_hull_meV_per_atom": 34, "magnetic_order": "none"}, "notes_on_the_results": {"notes": ["By Löwdin's projections, B's p orbital along the axis of Vzz holds 0.98 electrons, and the two across it 0.90 each on average. These counts move charge from anions to cations, so they compare only between sites with like neighbours, and to about 0.03 electron. In our tests an imbalance of under 0.2 electron followed the gradient poorly.", "At Ti1, Ti2 and C, a coarser mesh of k-points may change the gradient by up to a quarter, or by 0.04 × 10²¹ V/m² where it is small."]}, "run_times": {"this_property": ["r²SCAN single point with electric field gradients, 2 runs (8 atoms): 8 s (2,240 k-points) and 15 s (5,040 k-points) on 16 vCPUs (AMD EPYC).", "r²SCAN single point (8 atoms, 1,056 k-points): 15 s on 4 vCPUs (AMD EPYC).", "Together these used 7.1 vCPU-minutes."]}}